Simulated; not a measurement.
{"formula": "Ba2Si", "space_group": "Pnma", "property": "point defect", "of": {"defect": "Na on Ba's site", "site": ["Ba", "4c", 0.1464, 0.25, 0.5835]}, "method": {"name": "r²SCAN supercell at one k-point, searched from several starting structures in PBEsol, corrected for its size, and set against HSE06's band edges", "program": "VASP 6.6.1, with our DFT code for the band edges and the permittivity, and pydefect 0.10.1 for the correction", "known_error": "Twenty-four acceptors' levels were 0.26 eV from measured ones on average, and mostly too deep; formation energies were 0.5 eV off for Schottky and Frenkel pairs, nearly all in halides, and a like calculation of neutral oxygen vacancies was 0.8 eV off."}, "notes": ["Only the nearest neighbours are listed, so longer bonds may be left out."], "caution": "Some of these results are doubtful; see the notes after them.", "structure": {"cell": {"a": 8.465, "b": 5.411, "c": 10.121}, "sites": [["Ba", "4c", 0.0189, 0.25, 0.1715], ["Ba", "4c", 0.1464, 0.25, 0.5835], ["Si", "4c", 0.2492, 0.25, 0.9003]], "relaxed_in": "r²SCAN", "starting_structure": "a calculated one from the Materials Project"}, "values": {"host_band_gap_eV": 0.3, "stable_charges": [0, -1], "transition_levels": [{"charges": "0/-1", "above_valence_band_eV": 0.01, "below_conduction_band_eV": 0.3, "kind": "shallow acceptor"}], "formation_energy_with_fermi_level_at_valence_band_top_eV": {"0": 0.68, "-1": 0.69}, "formation_energy_with_fermi_level_in_mid_gap_eV": 0.53, "growth_for_these_energies": {"favours_the_defect": "most", "chemical_potentials_from_elements_at_0_K_eV": {"Na": 0.0, "Ba": -0.27}, "in_equilibrium_with": ["elemental Na", "solid Ba₃Si₂ (structure by analogy)"]}}, "ground_state": {"method": "r²SCAN", "program": "our DFT code", "energy_above_hull_meV_per_atom": 0, "magnetic_order": "none"}, "notes_on_the_results": {"notes": ["Charges from +3 to −1 were calculated, in a supercell of 48 atoms whose images lie 13.2 Å apart. There, at one mean-value k-point, away from Γ, VASP relaxed 21 defect structures with PBEsol, and then, with r²SCAN, the best at each charge that the defect held. A relaxation stops, often at its first step in the second functional, once it is predicted to gain under 4 meV more in the first or 8 meV in the second, and that gain is counted. One that runs out of steps may have up to 50 meV left. The size correction (after Kumagai and Oba) uses a static permittivity of 26 to 39 by axis, from our DFT code's perturbation theory with r²SCAN. That functional gives this crystal a direct gap of only 0.16 eV, so the permittivity is a rough one, from a coarse k-mesh that avoids the points of high symmetry. Of two sites it is on the one that is lowest at a charge of −1, by 0.07 eV in PBEsol. Its other charges were started only there, and on another site its levels may differ.", "Aligned by the mean electrostatic potential, HSE06's valence-band top lies 0.18 eV below r²SCAN's, and its conduction-band bottom level with r²SCAN's, whose gap is 0.13 eV with the supercell's settings. Unless it is said below, a deep level stays put while those edges move, so its depth changes by that edge's shift.", "The level (0/−1) is shallow: no deeper state of its hole was found by a search that began in PBEsol, and a hydrogen-like model with a calculated band mass of 0.41 free-electron masses binds it by under 0.01 eV.", "At a charge of −1, it has 4 Si at 3.30 to 3.43 Å and 7 Ba at 3.79 to 3.94 Å, where Ba had 4 Si at 3.32 to 3.40 Å and 7 Ba at 3.93 to 4.07 Å.", "With the Fermi level at the valence-band top, the formation energy is 2.02 eV at a charge of +3, 1.77 eV at +2 and 1.81 eV at +1. By these runs those charges are never stable, and in a larger cell the defect may not keep them.", "The remaining notes are on the crystal's structure and ground state.", "In r²SCAN, a gap as narrow as this crystal's is often half the real one, or less."]}, "run_times": {"this_property": ["Our DFT code, r²SCAN single point, 2 runs (12 atoms): 10 s (24 k-points) and 18 s (90 k-points) on 4 vCPUs (Intel Xeon).", "Our DFT code, HSE06 single point with band energies, 2 runs (12 atoms, 32 k-points): 69 s (bands at 2 k-points) and 92 s (bands at 4 k-points) on 32 vCPUs (Intel Xeon).", "Our DFT code, r²SCAN single point with band energies (12 atoms, 54 k-points, bands at 4 k-points): 15 s on 4 vCPUs (Intel Xeon).", "Our DFT code, r²SCAN DFPT permittivity and Born charges with their ground state (12 atoms, 24 k-points): 3.1 min on 16 vCPUs (Intel Xeon).", "Our DFT code, r²SCAN DFPT Γ-point phonons with their ground state (12 atoms, 24 k-points): 5.2 min on 16 vCPUs (Intel Xeon).", "pydefect, finite-size charge corrections, 23 runs: 2 to 3 s each on 4 vCPUs, summing to 53 s.", "Its runs, timed or not, include those on the perfect crystal, and any on an element, but not those behind its hull of competing phases."]}}